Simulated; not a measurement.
{"formula": "Mg2FeF6", "space_group": "P4_2/mnm", "property": "orbital make-up of the electronic states", "method": {"name": "r²SCAN+U (U = 2.5 eV on Fe), with Löwdin's projections of the states", "program": "our DFT code", "known_error": "In our tests on eleven compounds of Cr to Ni, VASP's U, which acts on other orbitals than our DFT code's, gave the d states 1 to 9 points more of the valence edge, in one made the lowest empty state another band's, and moved the d states' centre up by up to 0.4 eV and the anion's p down by up to 0.6 in the five where those were compared, while another choice of orbitals often changes a share by 10 to 60% of itself."}, "notes": ["Our DFT code projects the states on free atoms' orbitals, made orthogonal by Löwdin's method, and our own script averages over energy, so counts and shares are approximate.", "A shell's centre is the mean energy of the middle 80% of its filled states, over all its element's atoms, and its marks are the means around their 10% and 90% points. Its count includes its share of the bonds, so a formally empty shell has one too.", "What a shell has below the lowest energy that is counted, as in the 2s bands of N, O and F, is left out, so its count can be short.", "Energies are from the valence-band top, and states are counted down to −12 eV. A shell may have gaps between its marks, so its centre is a mean and needn't be a level. Weight in a distant band can pull a mark far out, and the centre too.", "The U lowers the filled states of the shell that it acts on and raises the empty ones, so these figures depend on its size.", "The shares of the highest filled and the lowest empty state are means over any states that are degenerate with them. Those within 0.3 eV can differ, since a flatter band nearby can outweigh that state.", "The rest of the states lies in shells that aren't named, such as most elements' outer s, or in no orbital, as between the atoms. Most metals' empty p shells aren't projected on, so their neighbours' counts and shares take in part of that weight.", "The remaining notes are on the crystal's structure and ground state.", "In our tests on five chlorides and bromides, the gap in r²SCAN with a U was up to 1.5 eV too narrow. We have tested no fluoride, whose gap may be several eV too narrow.", "r²SCAN+U can choose the wrong magnetic order, or give one to a crystal that really has none."], "caution": "The crystal's structure or ground state is in some doubt; see the notes after the results.", "structure": {"cell": {"a": 4.662, "c": 9.37}, "sites": [["Mg", "4e", 0, 0, 0.3323], ["Fe", "2a", 0, 0, 0], ["F", "4f", 0.3075, 0.3075, 0], ["F", "8j", 0.2988, 0.2988, 0.326]], "relaxed_in": "r²SCAN+U (U = 2.5 eV on Fe)", "starting_structure": "a calculated one from the Alexandria database"}, "values": {"filled_shells": {"Fe 3d": {"electrons_per_atom": 6.1, "centre_eV": -3.23, "lower_mark_eV": -6.5, "upper_mark_eV": -0.3}, "F 2p": {"electrons_per_atom": 5.8, "centre_eV": -5.26, "lower_mark_eV": -6.8, "upper_mark_eV": -4.0}}, "shares_within_0.3_eV_of_the_valence_band_top_percent": {"Fe 3d": 95, "F 2p": 4, "the rest": 1}, "shares_within_0.3_eV_of_the_conduction_band_bottom_percent": {"Fe 3d": 96, "F 2p": 3, "the rest": 1}, "shares_of_the_highest_filled_state_percent": {"Fe 3d": 94, "F 2p": 5, "the rest": 1}, "shares_of_the_lowest_empty_state_percent": {"Fe 3d": 97, "F 2p": 3, "the rest": 1}, "other_spins_edge_below_the_valence_band_top_eV": 1.84, "other_spins_edge_above_the_conduction_band_bottom_eV": 0.07, "top_and_bottom_have_opposite_spins": false}, "ground_state": {"method": "r²SCAN+U", "program": "our DFT code", "energy_above_hull_meV_per_atom": 6, "magnetic_order": "ferromagnetic", "kind_of_order_is_decided_in_this_method": false}, "notes_on_the_results": {"notes": ["The remaining notes are on the crystal's structure and ground state.", "The magnetic order is undecided, since the lowest states are too close to rank with confidence.", "The electrons with a U may settle in several states, and this is the lowest that a search found in this cell."]}, "run_times": {"this_property": ["Our DFT code, r²SCAN+U single point with density of states (18 atoms, 108 k-points, 864-point k-mesh for the density of states, spin-polarised): 33 s on 16 vCPUs (AMD EPYC)."]}}